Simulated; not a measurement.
{"formula": "TaMnCo4", "space_group": "F-43m", "property": "magnetocrystalline anisotropy and orbital moments", "method": {"name": "r²SCAN with spin–orbit coupling, by second variation with a local stand-in for r²SCAN's exchange–correlation kernel in the spins' response", "program": "dft", "known_error": "We haven't tested its orbital moments against measurements."}, "notes": ["Orbital moments are means over a site's atoms, within atomic spheres, in second variation, and positive where parallel to the atom's spin.", "The finest k-mesh has 512 points, with 53 empty bands and a smearing of 0.1 eV.", "The remaining notes are on the crystal's structure and ground state.", "r²SCAN puts the magnetic metals Cr, Fe and Co too low in energy beside many of their compounds, so one that has been made can seem unstable, most of all where that element is among its competing phases.", "r²SCAN can give a metal moments that are too large, or that the real one lacks, and can choose the wrong order."], "values": {"anisotropy_constant_MJ_per_m3": null, "spin_magnetisation_T": 1.47, "orbital_moments_μB": {"spins along a": {"Ta": -0.029, "Mn": 0.019, "Co": 0.09}}}, "structure": {"cell": {"a": 6.657}, "sites": [["Ta", "4a", 0, 0, 0], ["Mn", "4c", 0.25, 0.25, 0.25], ["Co", "16e", 0.6246, 0.6246, 0.6246]], "relaxed_in": "r²SCAN", "starting_structure": "a calculated one from the Alexandria database"}, "ground_state": {"method": "r²SCAN", "program": "dft", "energy_above_hull_meV_per_atom": 36, "magnetic_order": "ferromagnetic"}, "notes_on_the_results": {"notes": ["Spin–orbit coupling is added to the collinear state by second variation. In r²SCAN the spin moments within atomic spheres are Ta −0.45, Mn 3.60, Co 1.70 μB.", "The crystal and its order are cubic, so to second order in the coupling no direction is favoured. The fourth-order constant that is left isn't calculated. In a metal it is usually some hundredths of a MJ/m³, but can be much more where an atom has a large orbital moment."]}, "run_times": {"this_property": ["r²SCAN single point with force-theorem magnetic anisotropy (6 atoms, 8×8×8 k-mesh, spin-polarised): 47 s on 4 vCPUs (AMD EPYC)."]}}